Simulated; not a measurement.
{"formula": "TlCuS2", "space_group": "I-42d", "property": "Bader charges", "method": {"name": "r²SCAN, with Bader's analysis of the density", "program": "our DFT code", "known_error": "In our tests on over 100 crystals, our DFT code's and VASP's mean charges of an element differed by 0.01 e in the median, and by about 0.3 e at most, in perchlorates, where our DFT code's match a calculation with all the electrons."}, "notes": ["A Bader charge is not an oxidation state: in a salt it's usually smaller, and in an alloy it also counts how the atoms share the space.", "Our own script averages the atoms' charges, and gives any maximum of the density on a bond between two like atoms of a non-metal or metalloid to those atoms.", "Electrons between the atoms, as in an electride, count as an atom's unless the density has a maximum there.", "The values leave out spin–orbit coupling.", "The remaining notes are on the crystal's structure and ground state.", "r²SCAN puts Cu's and Ag's filled d levels too high, so such a compound's gap is typically 0.6 to 1.1 eV too narrow, and can close."], "structure": {"cell": {"a": 5.626, "c": 11.261}, "sites": [["Tl", "4a", 0, 0, 0], ["Cu", "4b", 0, 0, 0.5], ["S", "8d", 0.2966, 0.25, 0.125]], "relaxed_in": "r²SCAN", "starting_structure": "a measured one from the Crystallography Open Database"}, "values": {"mean_charges_e": {"Tl": 0.87, "Cu": 0.56, "S": -0.72}, "mean_basin_volumes_Å3": {"Tl": 24.4, "Cu": 14.1, "S": 25.3}}, "ground_state": {"method": "r²SCAN", "program": "our DFT code", "energy_above_hull_meV_per_atom": 1, "magnetic_order": "none"}, "run_times": {"this_property": ["Our DFT code, r²SCAN single point with Bader charges (8 atoms, 600 k-points): 24 s on 4 vCPUs (AMD EPYC)."]}}